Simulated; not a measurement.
{"formula": "TaS2", "space_group": "R-3m", "property": "lattice thermal conductivity", "of": {"temperature_K": 300}, "method": {"name": "harmonic phonons by finite displacements in r²SCAN+rVV10", "program": "Our DFT code for the forces and phonopy 4.13 for the interpolation, with our own scripts for the force constants and sums", "known_error": "In our tests of r²SCAN, 11 of 136 crystals with a measured structure had an imaginary mode, and in 7 crystals whose lowest mode was at 20i to 73i cm⁻¹, VASP's lay within 9 cm⁻¹ of it."}, "notes": ["The electrons are smeared by 0.15 eV, which weakens any anomaly that comes from the Fermi surface.", "In a metal an imaginary mode can depend on the functional: in our test on a compound without moments, one of about 70i cm⁻¹ in r²SCAN was a real 75 in PBEsol.", "The k-points can move a metal's low modes far: in our tests a denser mesh raised one by half in one metal, and made a large imaginary one real in another.", "Wavevectors q are in the reciprocal axes of the conventional cell.", "The values leave out spin–orbit coupling."], "caution": "Some of these results are doubtful; see the notes after them.", "values": {"conductivity_W_per_m_K": null}, "structure": {"cell": {"a": 3.364, "c": 18.243}, "sites": [["Ta", "3a", 0, 0, 0], ["S", "6c", 0, 0, 0.25]], "relaxed_in": "r²SCAN+rVV10", "starting_structure": "a calculated one from the Materials Project"}, "ground_state": {"method": "r²SCAN+rVV10", "program": "our DFT code", "energy_above_hull_meV_per_atom": 28, "magnetic_order": "none"}, "notes_on_the_results": {"notes": ["No conductivity was calculated, since the Boltzmann equation needs every phonon to be real.", "The imaginary modes weren't calculated again with more k-points, although too few can make one where the bands are steep.", "There are imaginary modes at 4 of the 8 wavevectors that were calculated. The lowest calculated mode is 67i cm⁻¹ at q = (1/4, 0, 1). It has 93% of its kinetic energy on Ta, and moves the atoms mostly perpendicular to c. Ta moves furthest. So the crystal, as calculated, would distort at 0 K, unless zero-point motion prevents it. Heat can make such a structure stable, which harmonic phonons can't show.", "The remaining notes are on the crystal's structure and ground state.", "The crystal lies 28 meV per atom above another structure of this formula, a measured one (COD 9007815) in space group P6_3/mmc."]}, "run_times": {"this_property": ["Our DFT code, r²SCAN+rVV10 single point (3 atoms, 3,136 k-points): 12 s on 4 vCPUs (AMD EPYC).", "Our DFT code, r²SCAN+rVV10 single point, 26 runs: from 14 s (3 atoms, 3,136 k-points) to 52 s (12 atoms, 784 k-points) on 16 vCPUs (AMD EPYC), summing to 14 min.", "phonopy, phonon spectrum and thermal properties from given force constants (3 atoms): 1 s on 4 vCPUs (Intel Xeon).", "phonopy, phonon density of states from given force constants (3 atoms): 2 s on 4 vCPUs (Intel Xeon).", "Together these used 3.7 vCPU-hours."]}}